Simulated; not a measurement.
{"formula": "TlBiP2S6", "space_group": "P2_1", "property": "effective masses", "method": {"name": "r²SCAN without spin–orbit coupling or phonons, as the bare bands' conductivity masses, averaged over each edge's carriers at 300 K", "program": "The DFT code and BoltzTraP2 26.3.1", "known_error": "Without spin–orbit coupling, masses in compounds of Tl, Pb, Bi, Po or At can be far off, and in our tests on two lead chalcogenides were about four times the measured ones or more."}, "notes": ["A carrier's mass is the harmonic mean over directions.", "The distance to the next band is the least at one k-point, among the states within 0.1 eV of the edge.", "Spin–orbit coupling on its heavy atoms can change the masses markedly.", "Coordinates of k are in the reciprocal axes of the conventional cell.", "The remaining notes are on the crystal's structure and ground state.", "Without spin–orbit coupling, the gap in r²SCAN of a compound of Pb, Bi or Po can be far wider than the real one, as it is in PbTe and Bi₂Te₃.", "With spin–orbit coupling a gap in r²SCAN is usually too narrow, so it needn't be nearer the real one than the gap without."], "caution": "Some of these results are doubtful; see the notes after them.", "values": {"electron_mass_mₑ": 2.5, "electron_masses_by_direction_mₑ": {"along b": 2.0, "at 4° from a": 2.8, "at 4° from the normal to the ab plane": 2.9}, "electron_density_of_states_mass_mₑ": 4.2, "effective_density_of_conduction_states_at_300_K_per_cm3": 2.2e+20, "conduction_bottom_at": "near k = (0.33, 0, −0.5)", "distance_to_the_next_conduction_band_eV": 0.01, "hole_mass_mₑ": 1.9, "hole_masses_by_direction_mₑ": {"at 2° from the normal to the bc plane": 0.87, "at 2° from c": 4.7, "along b": 5.0}, "hole_density_of_states_mass_mₑ": 2.3, "effective_density_of_valence_states_at_300_K_per_cm3": 8.9e+19, "valence_top_at": "zone-boundary point k = (0.5, 0, 0)", "distance_to_the_next_valence_band_eV": 0.04}, "structure": {"cell": {"a": 6.684, "b": 7.519, "c": 9.936, "beta": 91.58}, "sites": [["Tl", "2a", 0.1944, 0, 0.0021], ["Bi", "2a", 0.2924, 0.2601, 0.4838], ["P", "2a", 0.1895, 0.7151, 0.3272], ["P", "2a", 0.3004, 0.4904, 0.2006], ["S", "2a", 0.071, 0.3017, 0.7521], ["S", "2a", 0.0903, 0.3001, 0.2304], ["S", "2a", 0.1546, 0.601, 0.5143], ["S", "2a", 0.3309, 0.5732, 0.0143], ["S", "2a", 0.411, 0.9034, 0.328], ["S", "2a", 0.4473, 0.9111, 0.692]], "relaxed_in": "r²SCAN", "starting_structure": "a measured one from the Crystallography Open Database"}, "ground_state": {"method": "r²SCAN", "program": "dft", "energy_above_hull_meV_per_atom": 0, "magnetic_order": "none"}, "notes_on_the_results": {"notes": ["HSE06 puts the conduction bottom at zone-boundary point k = (0.5, 0, −0.5), so the electrons' masses may differ from these."]}, "run_times": {"this_property": ["r²SCAN single point with band energies, 6 runs (20 atoms, 24 k-points): from 13 s (bands at 38 k-points) to 59 s (bands at 320 k-points) on 16 vCPUs (AMD EPYC), summing to 4.0 min.", "r²SCAN single point with band energies (20 atoms, 24 k-points, bands at 1 k-point): 16 s on 4 vCPUs (AMD EPYC).", "BoltzTraP2, band interpolation and Boltzmann transport (20 atoms, 7 bands, 568 irreducible k-points): 22 s on 4 vCPUs (AMD EPYC).", "Together these used 67 vCPU-minutes."]}}